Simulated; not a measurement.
{"material": "amorphous Ta₀.₉Pr₀.₁O₂.₄ on Si", "family": "amorphous insulators on silicon, germanium and other cubic channels", "design": {"channel": "Si", "host": "Ta", "guest": "Pr", "share": 0.1, "nitrogen": 0}, "what": "one periodic stack of amorphous Ta₀.₉Pr₀.₁O₂.₄ and Si(001), with two interfaces", "formula": "Pr3Ta27O88Si88", "method": "A stack is periodic, with two abrupt interfaces on Si(001), and has no native oxide, interlayer, hydrogen or fixed charge. The insulator has just enough extra anions to take the electrons of the faces' cut bonds. The insulator was melted and quenched between the faces by the learned potential PET-MAD, with every mass set to 25 u, under restraints that keep the channel whole, its back bonds free of anions, the anions apart and the film unpolarised. Then r²SCAN relaxed it for up to about eight steps at one k-point, with the channel's inner planes held, and lined up the two sides by the potentials at their atoms. The insulator's edges are medians over 6 cells of the glass alone, which PET-MAD quenched and r²SCAN relaxed. They are from PBE0 with 1/ε∞ of exact exchange, in one snapshot of PET-MAD's zero-point and 300 K vibrations. The channel's edges are HSE06's at r²SCAN's lattice, with the valence edge raised as spin–orbit coupling raises r²SCAN's. The code is our DFT code, but for the channel's lattice and spin–orbit shift and the glass's ε∞, which are VASP's.", "check_against_measurements": {"summary": "This method failed its check, against internal photoemission from one group on 12 channels and photoemission from seven groups on silicon. Between channels, a change in the insulator's conduction edge over the channel's valence edge was 0.68 eV off (root mean square), where 0.5 was allowed and predicting no change gives 0.70. A change of insulator was 0.69 eV off for electrons, against 0.64, and 0.87 for holes, against 0.92. Without silica, both were about twice as far off as predicting no change. Against internal photoemission, the conduction edges of insulators other than silica lay 0.5 eV too low on silicon, on average, and 0.5 eV too high on germanium. Barriers for holes were 0.7 eV too high on average, and Al₂O₃'s and HfO₂'s on silicon 0.9 to 2.3 eV too high. Nine of the alloy channels weren't compared, SiGe among them. The channel's gap, which the barrier for electrons subtracts, is unchecked, as are the density, the permittivity and the bonds.", "properties": {}}, "known_limit": "Where our DFT code holds a lanthanide's 4f shell in the core, it uses pslibrary's PAW files with an added f projector. That projector was set by agreement with VASP, so a repeat in VASP isn't wholly independent.", "caveats": ["The potential feels no long-range field, and it sets where the ions near the interface end up, and so the interface's dipole. Melting eight pairs again in r²SCAN moved their mean barriers by up to 0.7 eV, and the standard errors leave that out.", "A stack has a gap if r²SCAN gives it over 0.3 eV at its one k-point. The others are averaged in, and the mean is unsound if they are the majority.", "The learned potential treated Pr as La. DFT has Pr with its 4f shell in the core, so the edges leave out any 4f levels.", "By our own rule, a cell is partly crystallised if its cations' strongest Bragg peak is over half a perfect crystal's. Glassy ones have 0.15 to 0.4 of it, and some lie between.", "The hybrid's gaps of these glasses can miss those of real films by about 2 eV either way. Silica's is 9.9 eV against a measured 8.9 (Afanas'ev and Stesmans, 2000)."], "against_photoemission": "This very pair wasn't compared. In the check's Ta₂O₅ on Si, the barrier for holes is 0.53 eV above one group's measured value. This design may miss by another amount.", "this_stack": {"electron_barrier_ev": 0.575, "hole_barrier_ev": 3.888, "r2scan_gap_at_one_k_point_ev": 0.583}, "mean_of_all_stacks": {"electron_barrier_ev": 0.702, "hole_barrier_ev": 3.762, "percent_with_a_gap": 80.0}, "partly_crystallised": false, "strongest_bragg_peak_of_the_cations": 0.304, "mean_atom_of_the_channel_faces": {"bonds_to_insulator_anions": 2.0, "bonds_to_insulator_cations": 0.0, "bonds_along_the_face": 0.0, "share_with_under_four_bonds": 0.0}, "largest_force_left_ev_angstrom": 0.439, "quench_ps": 14.1, "structure_from_learned_potential": {"lattice_angstrom": [[10.88, 0.0, 0.0], [0.0, 10.88, 0.0], [0.0, 0.0, 31.18]], "sites_fractional": [["Si", 0.9777, 0.9813, 0.4337], ["Si", 0.2664, 0.2778, 0.4356], ["Si", 0.0191, 0.5269, 0.4398], ["Si", 0.2423, 0.7172, 0.4379], ["Si", 0.5067, 0.0168, 0.4417], ["Si", 0.7181, 0.2223, 0.4423], ["Si", 0.4841, 0.4729, 0.4346], ["Si", 0.7709, 0.773, 0.432], ["Si", 0.1206, 0.3817, 0.3938], ["Si", 0.3713, 0.1254, 0.3954], ["Si", 0.1331, 0.8723, 0.3962], ["Si", 0.3773, 0.6164, 0.3913], ["Si", 0.6254, 0.3641, 0.3932], ["Si", 0.8679, 0.1287, 0.3951], ["Si", 0.6162, 0.8779, 0.3947], ["Si", 0.8776, 0.6241, 0.3926], ["Si", 0.9977, 0.2508, 0.3509], ["Si", 0.25, 0.9995, 0.3507], ["Si", 0.0032, 0.7517, 0.3498], ["Si", 0.2477, 0.4981, 0.3481], ["Si", 0.4975, 0.2463, 0.3492], ["Si", 0.7469, 0.0003, 0.35], ["Si", 0.4988, 0.7495, 0.3498], ["Si", 0.7492, 0.4969, 0.3505], ["Si", 0.125, 0.125, 0.3053], ["Si", 0.375, 0.375, 0.3053], ["Si", 0.125, 0.625, 0.3053], ["Si", 0.375, 0.875, 0.3053], ["Si", 0.625, 0.125, 0.3053], ["Si", 0.875, 0.375, 0.3053], ["Si", 0.625, 0.625, 0.3053], ["Si", 0.875, 0.875, 0.3053], ["Si", 0.0, 0.0, 0.2617], ["Si", 0.25, 0.25, 0.2617], ["Si", 0.0, 0.5, 0.2617], ["Si", 0.25, 0.75, 0.2617], ["Si", 0.5, 0.0, 0.2617], ["Si", 0.75, 0.25, 0.2617], ["Si", 0.5, 0.5, 0.2617], ["Si", 0.75, 0.75, 0.2617], ["Si", 0.125, 0.375, 0.2181], ["Si", 0.375, 0.125, 0.2181], ["Si", 0.125, 0.875, 0.2181], ["Si", 0.375, 0.625, 0.2181], ["Si", 0.625, 0.375, 0.2181], ["Si", 0.875, 0.125, 0.2181], ["Si", 0.625, 0.875, 0.2181], ["Si", 0.875, 0.625, 0.2181], ["Si", 0.0, 0.25, 0.1745], ["Si", 0.25, 0.0, 0.1745], ["Si", 0.0, 0.75, 0.1745], ["Si", 0.25, 0.5, 0.1745], ["Si", 0.5, 0.25, 0.1745], ["Si", 0.75, 0.0, 0.1745], ["Si", 0.5, 0.75, 0.1745], ["Si", 0.75, 0.5, 0.1745], ["Si", 0.125, 0.125, 0.1308], ["Si", 0.375, 0.375, 0.1308], ["Si", 0.125, 0.625, 0.1308], ["Si", 0.375, 0.875, 0.1308], ["Si", 0.625, 0.125, 0.1308], ["Si", 0.875, 0.375, 0.1308], ["Si", 0.625, 0.625, 0.1308], ["Si", 0.875, 0.875, 0.1308], ["Si", 0.9932, 0.0051, 0.0898], ["Si", 0.2503, 0.2508, 0.0859], ["Si", 0.0034, 0.498, 0.0848], ["Si", 0.2505, 0.7484, 0.0877], ["Si", 0.5016, 0.9976, 0.085], ["Si", 0.7509, 0.2466, 0.086], ["Si", 0.5012, 0.4954, 0.0903], ["Si", 0.7514, 0.7505, 0.0878], ["Si", 0.1278, 0.3722, 0.0386], ["Si", 0.3757, 0.125, 0.042], ["Si", 0.1165, 0.8784, 0.0501], ["Si", 0.3783, 0.6157, 0.0475], ["Si", 0.6152, 0.3676, 0.0456], ["Si", 0.8737, 0.1188, 0.0413], ["Si", 0.6254, 0.8655, 0.0415], ["Si", 0.8809, 0.6329, 0.0436], ["Si", 0.0254, 0.2154, 0.9979], ["Si", 0.2261, 0.0091, 0.0061], ["Si", 0.9906, 0.7806, 0.9996], ["Si", 0.2815, 0.4821, 0.9986], ["Si", 0.4784, 0.2655, 0.9956], ["Si", 0.769, 0.9684, 0.9981], ["Si", 0.5209, 0.709, 0.0016], ["Si", 0.7295, 0.5156, 0.0107], ["O", 0.1284, 0.6275, 0.4515], ["O", 0.2477, 0.1748, 0.5764], ["O", 0.6542, 0.0825, 0.6988], ["O", 0.579, 0.0737, 0.7811], ["O", 0.6245, 0.7287, 0.7383], ["O", 0.9163, 0.9283, 0.8727], ["O", 0.2151, 0.9107, 0.7424], ["O", 0.7647, 0.2801, 0.486], ["O", 0.793, 0.919, 0.7468], ["O", 0.6156, 0.1143, 0.4544], ["O", 0.9062, 0.6865, 0.8718], ["O", 0.4736, 0.5965, 0.787], ["O", 0.5967, 0.8482, 0.6666], ["Ta", 0.3213, 0.5314, 0.8208], ["O", 0.0182, 0.8992, 0.7864], ["Ta", 0.61, 0.0955, 0.9085], ["O", 0.4426, 0.7294, 0.9574], ["O", 0.4401, 0.9658, 0.4867], ["Ta", 0.9805, 0.6169, 0.6616], ["O", 0.5545, 0.2883, 0.7572], ["O", 0.4702, 0.2533, 0.6646], ["O", 0.4047, 0.3779, 0.8249], ["O", 0.1729, 0.558, 0.8567], ["O", 0.0048, 0.6489, 0.7944], ["Ta", 0.2639, 0.7495, 0.9454], ["Ta", 0.6255, 0.29, 0.6236], ["Ta", 0.8184, 0.3899, 0.7152], ["O", 0.9654, 0.4149, 0.8157], ["O", 0.7578, 0.2055, 0.9048], ["O", 0.5334, 0.2026, 0.9529], ["O", 0.896, 0.4659, 0.6656], ["Ta", 0.3797, 0.8482, 0.5277], ["Ta", 0.777, 0.8167, 0.8673], ["O", 0.6586, 0.4333, 0.9194], ["Ta", 0.5052, 0.1715, 0.7134], ["O", 0.4121, 0.0124, 0.7066], ["O", 0.6565, 0.5337, 0.8414], ["O", 0.8786, 0.8716, 0.983], ["O", 0.8946, 0.8146, 0.5367], ["Ta", 0.7476, 0.8149, 0.7029], ["O", 0.6942, 0.016, 0.9569], ["Ta", 0.2156, 0.0218, 0.6046], ["O", 0.1816, 0.8673, 0.5319], ["Ta", 0.3395, 0.9531, 0.8573], ["O", 0.5421, 0.3964, 0.589], ["O", 0.3227, 0.7441, 0.4819], ["O", 0.713, 0.6017, 0.5588], ["Ta", 0.47, 0.221, 0.8095], ["O", 0.2081, 0.419, 0.7882], ["Ta", 0.0001, 0.5555, 0.849], ["O", 0.6715, 0.7155, 0.9037], ["Ta", 0.1043, 0.7564, 0.7636], ["O", 0.3621, 0.7042, 0.6747], ["O", 0.0468, 0.0239, 0.582], ["Ta", 0.6455, 0.613, 0.7858], ["O", 0.6003, 0.1152, 0.6122], ["O", 0.4105, 0.867, 0.8144], ["O", 0.9203, 0.694, 0.6174], ["O", 0.6779, 0.9566, 0.875], ["Pr", 0.4657, 0.5377, 0.5434], ["O", 0.1445, 0.5803, 0.6372], ["O", 0.0136, 0.0221, 0.4845], ["O", 0.0527, 0.1859, 0.8233], ["O", 0.3393, 0.7028, 0.5755], ["Ta", 0.0064, 0.0151, 0.8307], ["O", 0.96, 0.4802, 0.4831], ["Ta", 0.5867, 0.567, 0.8943], ["O", 0.2038, 0.2352, 0.4815], ["O", 0.0309, 0.321, 0.5544], ["O", 0.8176, 0.9298, 0.6598], ["O", 0.5678, 0.1996, 0.8574], ["Ta", 0.0249, 0.9249, 0.5336], ["O", 0.3747, 0.3751, 0.45], ["O", 0.2504, 0.5721, 0.9583], ["O", 0.8399, 0.0744, 0.8091], ["O", 0.0801, 0.7119, 0.7074], ["Ta", 0.8297, 0.3471, 0.9268], ["O", 0.1118, 0.1688, 0.7424], ["O", 0.99, 0.3861, 0.7339], ["O", 0.964, 0.2591, 0.9529], ["O", 0.452, 0.0086, 0.8999], ["O", 0.2146, 0.0854, 0.6605], ["Pr", 0.418, 0.8084, 0.7402], ["O", 0.0874, 0.7509, 0.9609], ["O", 0.7229, 0.7324, 0.4796], ["O", 0.1302, 0.1111, 0.9858], ["Ta", 0.2403, 0.0715, 0.7215], ["O", 0.3488, 0.1109, 0.8288], ["Ta", 0.0735, 0.3148, 0.7809], ["O", 0.6277, 0.6076, 0.9864], ["O", 0.9246, 0.4517, 0.8942], ["O", 0.2806, 0.7956, 0.8902], ["O", 0.1627, 0.9771, 0.854], ["O", 0.6865, 0.3541, 0.6778], ["Ta", 0.1873, 0.297, 0.5386], ["O", 0.814, 0.23, 0.7401], ["O", 0.4225, 0.5715, 0.8732], ["O", 0.3496, 0.1874, 0.7501], ["Ta", 0.6703, 0.9694, 0.6321], ["O", 0.7219, 0.7529, 0.8143], ["O", 0.6962, 0.8906, 0.5806], ["Ta", 0.7407, 0.0824, 0.7615], ["O", 0.2752, 0.4364, 0.5457], ["O", 0.85, 0.6842, 0.7024], ["Pr", 0.8374, 0.4057, 0.5372], ["O", 0.8764, 0.8748, 0.4443], ["O", 0.1799, 0.8569, 0.6288], ["Ta", 0.2594, 0.7061, 0.6291], ["O", 0.5355, 0.7732, 0.5349], ["O", 0.7422, 0.4998, 0.7551], ["O", 0.3603, 0.9553, 0.5782], ["O", 0.3798, 0.3756, 0.9829], ["O", 0.2519, 0.6786, 0.7825], ["O", 0.544, 0.526, 0.4776], ["Ta", 0.7194, 0.7561, 0.5391], ["O", 0.7743, 0.2916, 0.5971], ["O", 0.2777, 0.9096, 0.9712], ["O", 0.8144, 0.4282, 0.9806]]}, "structure_after_r2scan": {"lattice_angstrom": [[10.88, 0.0, 0.0], [0.0, 10.88, 0.0], [0.0, 0.0, 31.18]], "sites_fractional": [["Si", 0.9782, 0.9718, 0.4359], ["Si", 0.2658, 0.2798, 0.4339], ["Si", 0.0192, 0.5288, 0.4369], ["Si", 0.2437, 0.7143, 0.4365], ["Si", 0.51, 0.018, 0.4382], ["Si", 0.7222, 0.22, 0.4402], ["Si", 0.4849, 0.4729, 0.434], ["Si", 0.7683, 0.7716, 0.4245], ["Si", 0.12, 0.3816, 0.3928], ["Si", 0.3697, 0.1258, 0.3948], ["Si", 0.1339, 0.8702, 0.3968], ["Si", 0.3794, 0.6159, 0.3908], ["Si", 0.6281, 0.3652, 0.3935], ["Si", 0.8746, 0.1254, 0.3962], ["Si", 0.6142, 0.8796, 0.3911], ["Si", 0.8811, 0.6241, 0.3892], ["Si", 0.9979, 0.2495, 0.3504], ["Si", 0.2493, 0.9985, 0.3504], ["Si", 0.0057, 0.7535, 0.3484], ["Si", 0.2483, 0.4983, 0.3476], ["Si", 0.4985, 0.2475, 0.3492], ["Si", 0.7502, 0.0021, 0.3493], ["Si", 0.4971, 0.7485, 0.3482], ["Si", 0.7493, 0.4961, 0.3494], ["Si", 0.125, 0.125, 0.3053], ["Si", 0.375, 0.375, 0.3053], ["Si", 0.125, 0.625, 0.3053], ["Si", 0.375, 0.875, 0.3053], ["Si", 0.625, 0.125, 0.3053], ["Si", 0.875, 0.375, 0.3053], ["Si", 0.625, 0.625, 0.3053], ["Si", 0.875, 0.875, 0.3053], ["Si", 0.0, 0.0, 0.2617], ["Si", 0.25, 0.25, 0.2617], ["Si", 0.0, 0.5, 0.2617], ["Si", 0.25, 0.75, 0.2617], ["Si", 0.5, 0.0, 0.2617], ["Si", 0.75, 0.25, 0.2617], ["Si", 0.5, 0.5, 0.2617], ["Si", 0.75, 0.75, 0.2617], ["Si", 0.125, 0.375, 0.2181], ["Si", 0.375, 0.125, 0.2181], ["Si", 0.125, 0.875, 0.2181], ["Si", 0.375, 0.625, 0.2181], ["Si", 0.625, 0.375, 0.2181], ["Si", 0.875, 0.125, 0.2181], ["Si", 0.625, 0.875, 0.2181], ["Si", 0.875, 0.625, 0.2181], ["Si", 0.0, 0.25, 0.1745], ["Si", 0.25, 0.0, 0.1745], ["Si", 0.0, 0.75, 0.1745], ["Si", 0.25, 0.5, 0.1745], ["Si", 0.5, 0.25, 0.1745], ["Si", 0.75, 0.0, 0.1745], ["Si", 0.5, 0.75, 0.1745], ["Si", 0.75, 0.5, 0.1745], ["Si", 0.125, 0.125, 0.1308], ["Si", 0.375, 0.375, 0.1308], ["Si", 0.125, 0.625, 0.1308], ["Si", 0.375, 0.875, 0.1308], ["Si", 0.625, 0.125, 0.1308], ["Si", 0.875, 0.375, 0.1308], ["Si", 0.625, 0.625, 0.1308], ["Si", 0.875, 0.875, 0.1308], ["Si", 0.9928, 0.0061, 0.0897], ["Si", 0.2499, 0.2529, 0.0857], ["Si", 0.0022, 0.5005, 0.0848], ["Si", 0.25, 0.7496, 0.0877], ["Si", 0.5008, 0.9998, 0.0851], ["Si", 0.7501, 0.2487, 0.0857], ["Si", 0.5021, 0.4959, 0.0896], ["Si", 0.7511, 0.7511, 0.0876], ["Si", 0.1298, 0.3792, 0.0384], ["Si", 0.3772, 0.1291, 0.0413], ["Si", 0.1183, 0.8817, 0.0497], ["Si", 0.3798, 0.6199, 0.0473], ["Si", 0.6208, 0.3736, 0.0435], ["Si", 0.8747, 0.1232, 0.0411], ["Si", 0.6253, 0.869, 0.0418], ["Si", 0.882, 0.6364, 0.0427], ["Si", 0.027, 0.2234, 0.999], ["Si", 0.224, 0.0169, 0.0059], ["Si", 0.9908, 0.7864, 0.9994], ["Si", 0.2838, 0.49, 0.9977], ["Si", 0.4788, 0.2741, 0.9961], ["Si", 0.771, 0.9714, 0.9994], ["Si", 0.5201, 0.7156, 0.0014], ["Si", 0.7304, 0.5255, 0.0071], ["O", 0.1326, 0.6226, 0.4514], ["O", 0.2476, 0.1877, 0.5742], ["O", 0.6751, 0.0853, 0.7047], ["O", 0.5919, 0.0818, 0.7865], ["O", 0.6494, 0.7953, 0.733], ["O", 0.9314, 0.9357, 0.8682], ["O", 0.2331, 0.9321, 0.737], ["O", 0.7683, 0.2742, 0.4848], ["O", 0.8355, 0.9843, 0.7459], ["O", 0.6173, 0.1145, 0.4523], ["O", 0.913, 0.6878, 0.868], ["O", 0.5007, 0.6326, 0.7761], ["O", 0.6367, 0.8777, 0.6492], ["Ta", 0.3357, 0.5448, 0.8119], ["O", 0.051, 0.9327, 0.7873], ["Ta", 0.6185, 0.107, 0.9109], ["O", 0.4377, 0.7488, 0.959], ["O", 0.4452, 0.9627, 0.4831], ["Ta", 0.9904, 0.68, 0.6552], ["O", 0.6078, 0.2793, 0.7556], ["O", 0.5159, 0.2695, 0.6619], ["O", 0.4287, 0.3957, 0.8104], ["O", 0.1899, 0.5627, 0.8481], ["O", 0.0238, 0.6819, 0.7932], ["Ta", 0.2627, 0.7613, 0.9447], ["Ta", 0.6652, 0.2816, 0.6179], ["Ta", 0.8479, 0.4223, 0.7087], ["O", 0.9708, 0.4494, 0.8017], ["O", 0.7675, 0.2113, 0.906], ["O", 0.5377, 0.2139, 0.9527], ["O", 0.8934, 0.5388, 0.6617], ["Ta", 0.3895, 0.8463, 0.5243], ["Ta", 0.7902, 0.8316, 0.8652], ["O", 0.678, 0.4418, 0.9044], ["Ta", 0.5297, 0.1807, 0.7108], ["O", 0.4343, 0.0271, 0.7026], ["O", 0.6827, 0.5597, 0.8269], ["O", 0.8784, 0.8758, 0.9815], ["O", 0.9154, 0.7654, 0.5226], ["Ta", 0.763, 0.9036, 0.699], ["O", 0.6936, 0.0228, 0.9586], ["Ta", 0.2246, 0.0332, 0.6008], ["O", 0.1874, 0.8428, 0.5323], ["Ta", 0.3382, 0.9704, 0.8594], ["O", 0.6047, 0.3968, 0.5816], ["O", 0.3299, 0.7419, 0.4798], ["O", 0.7282, 0.6002, 0.5529], ["Ta", 0.4876, 0.225, 0.809], ["O", 0.2181, 0.4295, 0.7795], ["Ta", 0.0124, 0.5649, 0.8441], ["O", 0.6786, 0.7211, 0.8972], ["Ta", 0.1231, 0.7832, 0.7617], ["O", 0.3871, 0.7137, 0.6762], ["O", 0.0611, 0.0118, 0.5808], ["Ta", 0.6703, 0.6574, 0.7745], ["O", 0.6059, 0.1152, 0.6046], ["O", 0.3966, 0.887, 0.8136], ["O", 0.9625, 0.7632, 0.6067], ["O", 0.6911, 0.9678, 0.8766], ["Pr", 0.4909, 0.5453, 0.5457], ["O", 0.1524, 0.611, 0.6381], ["O", 0.0172, 0.9902, 0.4883], ["O", 0.0632, 0.2129, 0.8143], ["O", 0.362, 0.7082, 0.5769], ["Ta", 0.0191, 0.0435, 0.8308], ["O", 0.9518, 0.4814, 0.4787], ["Ta", 0.6067, 0.5745, 0.8798], ["O", 0.2031, 0.2456, 0.481], ["O", 0.0462, 0.3588, 0.5533], ["O", 0.8381, 0.9997, 0.6494], ["O", 0.5714, 0.2177, 0.8598], ["Ta", 0.0298, 0.8899, 0.5369], ["O", 0.3753, 0.3751, 0.4473], ["O", 0.2542, 0.5818, 0.9572], ["O", 0.8477, 0.1128, 0.8161], ["O", 0.0908, 0.7412, 0.706], ["Ta", 0.8444, 0.3575, 0.9223], ["O", 0.1337, 0.1916, 0.7347], ["O", 0.0195, 0.41, 0.7173], ["O", 0.969, 0.2736, 0.9537], ["O", 0.4608, 0.0203, 0.8982], ["O", 0.2331, 0.106, 0.6564], ["Pr", 0.431, 0.8276, 0.7398], ["O", 0.0861, 0.7561, 0.96], ["O", 0.7149, 0.7143, 0.4697], ["O", 0.1287, 0.1185, 0.9852], ["Ta", 0.2615, 0.0919, 0.7162], ["O", 0.3583, 0.129, 0.8272], ["Ta", 0.079, 0.3352, 0.7705], ["O", 0.6259, 0.6161, 0.9844], ["O", 0.9494, 0.4442, 0.8853], ["O", 0.2775, 0.8122, 0.8887], ["O", 0.1665, 0.0239, 0.8617], ["O", 0.7465, 0.3449, 0.6693], ["Ta", 0.1981, 0.3157, 0.537], ["O", 0.8499, 0.2741, 0.7462], ["O", 0.4375, 0.5854, 0.8613], ["O", 0.3758, 0.2076, 0.7448], ["Ta", 0.7107, 0.9822, 0.6109], ["O", 0.7429, 0.788, 0.8094], ["O", 0.7529, 0.9063, 0.5592], ["Ta", 0.7551, 0.1328, 0.7673], ["O", 0.3054, 0.4412, 0.5447], ["O", 0.8702, 0.778, 0.6895], ["Pr", 0.8415, 0.4025, 0.5335], ["O", 0.8648, 0.8754, 0.4421], ["O", 0.2145, 0.8733, 0.6324], ["Ta", 0.2838, 0.7195, 0.6306], ["O", 0.5501, 0.7764, 0.5328], ["O", 0.7606, 0.5452, 0.7408], ["O", 0.3619, 0.9671, 0.5701], ["O", 0.3803, 0.3818, 0.9814], ["O", 0.2695, 0.6919, 0.7758], ["O", 0.5415, 0.5221, 0.4783], ["Ta", 0.7378, 0.7484, 0.5272], ["O", 0.8082, 0.2497, 0.5904], ["O", 0.2707, 0.9233, 0.9684], ["O", 0.8123, 0.4547, 0.9708]]}, "definitions": "The barrier for holes is the channel's valence edge less the insulator's, and that for electrons is the insulator's conduction edge less the channel's. By our own rule, the glass's valence edge passes over one filled level for every 20 anions, which in oxides usually puts it 0.2 to 0.7 eV under the highest, and with nitrogen can put it further. Its conduction edge passes over up to as many empty levels that are spread over fewer than ten atoms.", "run_times": ["r²SCAN and HSE06 on the channel's crystal in our DFT code (8 atoms): 26 s on 16 vCPUs (Intel Xeon).", "melt, quench and vibrations of the glass with PET-MAD, 6 runs (102 atoms): 1,433 to 1,548 s each on 4 vCPUs (AMD EPYC).", "r²SCAN relaxation of the glass in our DFT code, 6 runs (102 atoms): 159 to 474 s each on 16 vCPUs (AMD EPYC, Intel Xeon).", "levels of the glass in our DFT code, once with HSE06 and twice with dielectric-dependent PBE0, 6 runs (102 atoms): 271 to 498 s each on 16 vCPUs (AMD EPYC).", "melt and quench of the insulator on the channel with PET-MAD, 10 runs (206 atoms): 801 to 2,686 s each on 16 vCPUs (AMD EPYC, Intel Xeon).", "r²SCAN relaxation of the stack in our DFT code, 10 runs (206 atoms): 168 to 397 s each on 16 vCPUs (Intel Xeon)."]}